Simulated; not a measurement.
{"formula": "Ca2MgBiSb", "space_group": "Cmc2_1", "property": "Seebeck coefficient against doping and temperature", "of": {"carriers": "electrons"}, "method": {"name": "Boltzmann equation at a constant relaxation time, on HSE06's bands with spin–orbit coupling, as our own script fitted them to its levels and r²SCAN's", "program": "The DFT code and BoltzTraP2 26.3.1", "known_error": "In our tests on 16 doped crystals with gaps under 1 eV in r²SCAN, it missed 66 measured coefficients by 20 μV/K in the median, and nine in ten by under 70. Our checks add no k-points between the lines that a note describes, so a value can occasionally be off by several times what they show, above all where many bands cross near an edge, as in a supercell."}, "notes": ["Each mass is that of one parabolic band with as many electrons and the same conductivity or Seebeck coefficient. Those are of the electrons alone, and count the undoped crystal's own among them.", "The values without an axis are for grains of all orientations side by side.", "While one sign of carrier conducts, the coefficient depends on how the relaxation time changes with energy, and not on its length. The second set of values has scattering in proportion to the density of states, which in doped crystals missed measurements by more, nearly always falling short, and sometimes had the wrong sign.", "Doping only moves the Fermi level in the static crystal's bands, which is crude at 10²¹ per cm³. Phonon drag and polarons are left out, and whether the crystal can be so doped or so heated isn't calculated.", "The remaining notes are on the crystal's structure and ground state.", "The ground state's two gaps alone don't show whether spin–orbit coupling has inverted the bands.", "Without spin–orbit coupling, the gap in r²SCAN+rVV10 of a compound of Pb, Bi or Po can be far wider than the real one, as it is in PbTe and Bi₂Te₃.", "With spin–orbit coupling a gap in r²SCAN+rVV10 is usually too narrow, unless the bands are inverted, so it needn't be nearer the real one than the gap without."], "caution": "Some of these results are doubtful; see the notes after them.", "values": {"net_doping_per_cm3": [1e+18, 1e+19, 1e+20, 1e+21], "seebeck_coefficient_microvolt_per_K": {"300 K": [-382, -193, -57, null], "600 K": [-310, -274, -107, null], "900 K": [-77, -270, -149, null]}, "seebeck_coefficient_with_scattering_by_density_of_states_microvolt_per_K": {"300 K": [-337, -153, -33, null], "600 K": [-164, -224, -68, null], "900 K": [22, -188, -96, null]}, "seebeck_coefficient_by_axis_microvolt_per_K": {"a": {"300 K": [-382, -193, -56, null], "600 K": [-418, -274, -106, null], "900 K": [-281, -305, -146, null]}, "b": {"300 K": [-381, -193, -61, null], "600 K": [-178, -275, -114, null], "900 K": [98, -216, -160, null]}, "c": {"300 K": [-382, -193, -58, null], "600 K": [-36, -268, -110, null], "900 K": [171, -157, -157, null]}}, "conductivity_over_relaxation_time_1e18_per_ohm_m_s": {"300 K": [0.097, 0.96, 8.9, null], "600 K": [0.13, 0.92, 8.6, null], "900 K": [0.5, 0.99, 8.1, null]}, "conductivity_over_relaxation_time_by_axis_1e18_per_ohm_m_s": {"a": {"300 K": [0.22, 2.2, 20, null], "600 K": [0.25, 2.1, 19, null], "900 K": [0.78, 2.1, 18, null]}, "b": {"300 K": [0.034, 0.34, 3.2, null], "600 K": [0.053, 0.33, 3.2, null], "900 K": [0.28, 0.39, 3.1, null]}, "c": {"300 K": [0.038, 0.38, 3.5, null], "600 K": [0.074, 0.37, 3.4, null], "900 K": [0.44, 0.47, 3.3, null]}}, "undoped_seebeck_coefficient_microvolt_per_K": {"300 K": 95, "600 K": 2, "900 K": -20}, "undoped_seebeck_coefficient_with_scattering_by_density_of_states_microvolt_per_K": {"300 K": 383, "600 K": 144, "900 K": 62}, "undoped_seebeck_coefficient_by_axis_microvolt_per_K": {"a": {"300 K": -501, "600 K": -325, "900 K": -250}, "b": {"300 K": 369, "600 K": 196, "900 K": 150}, "c": {"300 K": 535, "600 K": 292, "900 K": 207}}, "undoped_conductivity_over_relaxation_time_1e18_per_ohm_m_s": {"300 K": 0.0011, "600 K": 0.09, "900 K": 0.49}, "undoped_conductivity_over_relaxation_time_by_axis_1e18_per_ohm_m_s": {"a": {"300 K": 0.0013, "600 K": 0.12, "900 K": 0.7}, "b": {"300 K": 0.00069, "600 K": 0.053, "900 K": 0.3}, "c": {"300 K": 0.0014, "600 K": 0.098, "900 K": 0.48}}, "undoped_carriers_of_each_sign_per_cm3": {"300 K": 4800000000000000.0, "600 K": 4.5e+17, "900 K": 2.8e+18}, "fermi_level_above_the_conduction_band_bottom_eV": {"300 K": [-0.05, 0.02, 0.18, null], "600 K": [-0.15, -0.03, 0.16, null], "900 K": [-0.19, -0.09, 0.14, null]}, "conductivity_mass_in_electron_masses": {"300 K": [0.29, 0.29, 0.32, null], "600 K": [0.3, 0.31, 0.33, null], "900 K": [0.32, 0.33, 0.35, null]}, "seebeck_mass_in_electron_masses": {"300 K": [0.42, 0.42, 0.42, null], "600 K": [0.42, 0.42, 0.42, null], "900 K": [0.43, 0.43, 0.44, null]}, "highest_power_factor_over_relaxation_time_1e10_W_per_m_K2_s": {"300 K": 3.9, "600 K": 10, "900 K": 19}, "doping_at_that_power_factor_per_cm3": {"300 K": 2e+19, "600 K": 6e+19, "900 K": 7e+20}, "seebeck_coefficient_at_that_power_factor_microvolt_per_K": {"300 K": -138, "600 K": -141, "900 K": -68}, "with_a_coefficient_of_at_least_100_microvolt_per_K": {"highest_power_factor_over_relaxation_time_1e10_W_per_m_K2_s": {"900 K": 18}, "doping_at_that_power_factor_per_cm3": {"900 K": 1e+20}, "seebeck_coefficient_at_that_power_factor_microvolt_per_K": {"900 K": -135}}, "gap_of_these_bands_eV": 0.35}, "structure": {"cell": {"a": 4.685, "b": 17.576, "c": 7.301}, "sites": [["Ca", "4a", 0, 0.0218, 0], ["Ca", "4a", 0, 0.1953, 0.3023], ["Mg", "4a", 0, 0.4012, 0.1681], ["Bi", "4a", 0, 0.1784, 0.777], ["Sb", "4a", 0, 0.4356, 0.7814]], "relaxed_in": "r²SCAN+rVV10", "starting_structure": "a calculated one from the Open Quantum Materials Database"}, "ground_state": {"method": "r²SCAN+rVV10", "program": "dft", "energy_above_hull_meV_per_atom": 0, "magnetic_order": "none"}, "notes_on_the_results": {"notes": ["The bands are r²SCAN's, corrected by a fit to HSE06's own levels at 42 k-points. Near the edges the fit misses a point that is left out of it by about 4 meV, on average.", "The bands have a gap of 0.35 eV, against a gap of 0.25 eV in r²SCAN with spin–orbit coupling.", "Within 0.3 eV of their bottom, the conduction bands have minima at the zone-boundary point k = (0, 1, 0) (one valley). Here k is in the reciprocal axes of the conventional cell. Valleys with a barrier of under 15 meV between them count as one. Where two bands cross, the interpolation can make the crossing look like a valley.", "The sums count the calculated bands' states within 1.2 eV of the band edges, with BoltzTraP2's limit on the Fermi function's argument (fd._FD_XMAX) set to 60. For the second set, our script finds the mean squared velocity at each energy in bins of 0.005 meV, on up to eight randomly shifted k-meshes.", "BoltzTraP2 interpolated the bands from 497 k-points that symmetry leaves distinct, and misses further points near the edges by about 1 meV. The crystal's lattice planes lie up to 8.8 Å apart, so each k-point near a band edge was put on a line of 16 across the zone, at right angles to those planes. As a check, the sums were repeated with lines of half as many, and with a Fourier series that is smoother from one line to the next, each time with other random shifts. That changes the given tables of Seebeck coefficients and conductivities by 2% or less, with a coefficient's size taken as at least 86 μV/K and at most 500.", "The undoped crystal's own electrons and holes change the coefficient by 10 μV/K or more up to 10¹⁸ per cm³ at 600 K and up to 10¹⁹ at 900 K, and the second set's often at heavier doping and lower temperature too. Those values hang on the gap, and on giving electrons and holes the same relaxation time.", "The undoped values hang on the gap, and the coefficient above all on the assumption that electrons and holes have the same relaxation time. At 900 K the two sets disagree even in its sign, so the bands alone don't settle it. At 300 K they hold only for a perfect crystal, since a real one's defects can outnumber so few carriers.", "A null Seebeck coefficient at one doping is where the Fermi level would lie over 0.5 eV beyond the gap, which wasn't calculated.", "The highest power factor is sought among the dopings of 10¹⁷ to 10²¹ per cm³ that give the coefficient the carriers' own sign, and leave the Fermi level within 0.5 eV of the gap. At 900 K it is still rising at one of those limits. At 900 K its coefficient is under 100 μV/K in size, so the carriers' own conduction of heat would leave a poor thermoelectric."]}, "run_times": {"this_property": ["r²SCAN single point, 2 runs (10 atoms): 13 s (36 k-points) and 30 s (160 k-points) on 4 vCPUs (AMD EPYC).", "r²SCAN single point with band energies (10 atoms, 120 k-points, bands at 102 k-points): 26 s on 16 vCPUs (AMD EPYC).", "r²SCAN single point with band energies, 4 runs (10 atoms, 120 k-points): from 22 s (bands at 14 k-points) to 30 s (bands at 23 k-points) on 4 vCPUs (AMD EPYC), summing to 1.7 min.", "r²SCAN+SOC single point with band energies, 6 runs (10 atoms, 60 k-points): from 12 s (bands at 12 k-points) to 43 s (bands at 60 k-points) on 16 vCPUs (AMD EPYC), summing to 2.7 min.", "Gaussian-process model of a hybrid's correction to the bands, 3 runs: 1 to 2 s each on 4 vCPUs (AMD EPYC), summing to 4 s.", "HSE06+SOC single point with band energies, 4 runs (10 atoms, 36 k-points, light settings): from 84 s (bands at 6 k-points) to 2.2 min (bands at 9 k-points) on 32 vCPUs, summing to 7.5 min.", "r²SCAN+SOC single point with band energies, 3 runs (10 atoms, 60 k-points, bands at 113 k-points): 3.1 to 3.4 min each on 16 vCPUs (Intel Xeon), summing to 9.7 min.", "BoltzTraP2, band interpolation and Boltzmann transport, 3 runs (10 atoms, 12 bands): from 26 s to 36 s (both of those: 497 irreducible k-points) on 4 vCPUs (AMD EPYC), summing to 96 s.", "BoltzTraP2, band interpolation and search for valleys (10 atoms, 12 bands, 164 irreducible k-points): 9 s on 4 vCPUs (AMD EPYC).", "Together these used 7.7 vCPU-hours."]}}